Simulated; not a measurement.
{"formula": "Sb16Se3", "space_group": "R-3m", "property": "electric field gradients and quadrupole couplings", "method": {"name": "r²SCAN+rVV10", "program": "dft", "known_error": "In our tests on 74 crystals, 83 quadrupole couplings of various elements lay typically 10% from the measured ones, and within 25% four times in five, though small ones can be far off."}, "notes": ["The gradients are for atoms at rest. Vzz is the tensor's principal value of largest size. A coupling is the size of eQVzz/h, for the isotope's tabulated quadrupole moment Q (Stone, IAEA, INDC(NDS)-0833, 2021). A site's number counts its element's sites in the structure's order.", "Spin–orbit coupling is left out, which can move the gradients at and beside Sb. In our tests it moved some heavy elements' by next to nothing, and Bi's in Bi₂Se₃ by over half."], "caution": "Some of these results are doubtful; see the notes after them.", "values": {"sites": {"Sb1": {"Vzz_1e21_V_per_m2": -4.91, "asymmetry": 0.0, "Vzz_axis": "along c", "isotope": "121Sb", "quadrupole_coupling_size_MHz": 64.5, "highest_NQR_line_MHz": 19.3}, "Sb2": {"Vzz_1e21_V_per_m2": -5.08, "asymmetry": 0.0, "Vzz_axis": "along c", "isotope": "121Sb", "quadrupole_coupling_size_MHz": 66.7, "highest_NQR_line_MHz": 20.0}, "Sb3": {"Vzz_1e21_V_per_m2": -4.98, "asymmetry": 0.0, "Vzz_axis": "along c", "isotope": "121Sb", "quadrupole_coupling_size_MHz": 65.4, "highest_NQR_line_MHz": 19.6}, "Sb4": {"Vzz_1e21_V_per_m2": -4.97, "asymmetry": 0.0, "Vzz_axis": "along c", "isotope": "121Sb", "quadrupole_coupling_size_MHz": 65.2, "highest_NQR_line_MHz": 19.6}, "Sb5": {"Vzz_1e21_V_per_m2": -4.58, "asymmetry": 0.0, "Vzz_axis": "along c", "isotope": "121Sb", "quadrupole_coupling_size_MHz": 60.1, "highest_NQR_line_MHz": 18.0}, "Sb6": {"Vzz_1e21_V_per_m2": -6.27, "asymmetry": 0.0, "Vzz_axis": "along c", "isotope": "121Sb", "quadrupole_coupling_size_MHz": 82.3, "highest_NQR_line_MHz": 24.7}, "Sb7": {"Vzz_1e21_V_per_m2": -5.25, "asymmetry": 0.0, "Vzz_axis": "along c", "isotope": "121Sb", "quadrupole_coupling_size_MHz": 68.9, "highest_NQR_line_MHz": 20.7}, "Sb8": {"Vzz_1e21_V_per_m2": -5.01, "asymmetry": 0.0, "Vzz_axis": "along c", "isotope": "121Sb", "quadrupole_coupling_size_MHz": 65.8, "highest_NQR_line_MHz": 19.7}, "Se1": {"Vzz_1e21_V_per_m2": 0.38, "asymmetry": 0.0}, "Se2": {"Vzz_1e21_V_per_m2": -6.68, "asymmetry": 0.0}}}, "structure": {"cell": {"a": 4.266, "c": 107.559}, "sites": [["Sb", "6c", 0, 0, 0.0515], ["Sb", "6c", 0, 0, 0.1021], ["Sb", "6c", 0, 0, 0.1595], ["Sb", "6c", 0, 0, 0.2096], ["Sb", "6c", 0, 0, 0.2675], ["Sb", "6c", 0, 0, 0.3173], ["Sb", "6c", 0, 0, 0.4211], ["Sb", "6c", 0, 0, 0.4713], ["Se", "3a", 0, 0, 0], ["Se", "6c", 0, 0, 0.3628]], "relaxed_in": "r²SCAN+rVV10", "starting_structure": "a guess, made by putting other elements into another crystal's structure, and relaxing or resizing it with learned potentials"}, "ground_state": {"method": "r²SCAN+rVV10", "program": "dft", "energy_above_hull_meV_per_atom": 13, "magnetic_order": "none"}, "notes_on_the_results": {"notes": ["At Sb3, a coarser mesh of k-points changes the gradient by 5%.", "At Sb4, a coarser mesh of k-points changes the gradient by 5%.", "At Sb5, a coarser mesh of k-points changes the gradient by 7%.", "At Sb6, a coarser mesh of k-points changes the gradient by 7%.", "By Löwdin's projections, Sb2's p orbital along the axis of Vzz holds 1.12 electrons, and the two across it 1.04 each on average; Sb6's p orbital along the axis of Vzz holds 0.89 electrons, and the two across it 0.83 each on average; Sb7's p orbital along the axis of Vzz holds 1.11 electrons, and the two across it 1.03 each on average. These counts move charge from anions to cations, so they compare only between sites with like neighbours, and to about 0.03 electron. In our tests an imbalance of under 0.2 electron followed the gradient poorly.", "At Se1 and Se2, a coarser mesh of k-points may change the gradient by up to a quarter, or by 0.04 × 10²¹ V/m² where it is small.", "The remaining notes are on the crystal's structure and ground state.", "The ground state's bands, in r²SCAN+rVV10, touch or overlap only slightly, and that functional can close a real gap."]}, "run_times": {"this_property": ["r²SCAN+rVV10 single point with electric field gradients, 2 runs (19 atoms): 24 s (169 k-points) and 46 s (484 k-points) on 16 vCPUs (AMD EPYC).", "r²SCAN+rVV10 single point (19 atoms, 169 k-points): 58 s on 16 vCPUs (AMD EPYC).", "Together these used 34 vCPU-minutes."]}}